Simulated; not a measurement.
{"formula": "C2H8N2S2Zn2", "space_group": "Pbca", "property": "electric field gradients and quadrupole couplings", "method": {"name": "r²SCAN+rVV10", "program": "dft", "known_error": "In our tests on 74 crystals, 83 quadrupole couplings of various elements lay typically 10% from the measured ones, and within 25% four times in five, though small ones can be far off."}, "notes": ["The gradients are for atoms at rest. Vzz is the tensor's principal value of largest size. A coupling is the size of eQVzz/h, for the isotope's tabulated quadrupole moment Q (Stone, IAEA, INDC(NDS)-0833, 2021). A site's number counts its element's sites in the structure's order.", "Our tests had no ²H, and no ¹⁴N in a molecule. Where water or a CH₃, NH₃ or NH₄ group turns, a measured coupling is an average, and can be far smaller.", "The remaining notes are on the crystal's structure and ground state.", "The gap in r²SCAN+rVV10 is typically 20 to 30% too narrow, by our tests."], "structure": {"cell": {"a": 6.156, "b": 17.115, "c": 6.311}, "sites": [["N", "8c", -0.0103, 0.1093, 0.0512], ["H", "8c", 0.0531, 0.5385, 0.7131], ["H", "8c", 0.0367, 0.6114, 0.2889], ["H", "8c", 0.1522, 0.12, 0.029], ["H", "8c", 0.2412, 0.5224, 0.507], ["Zn", "8c", 0.1564, 0.7044, 0.5999], ["C", "8c", 0.0694, 0.5335, 0.5407], ["S", "8c", 0.0255, 0.6836, 0.9413]], "relaxed_in": "r²SCAN+rVV10", "starting_structure": "a measured one from the Crystallography Open Database"}, "values": {"sites": {"N": {"Vzz_1e21_V_per_m2": -6.52, "asymmetry": 0.42, "Vzz_axis": "at 67° to the line to its nearest atom, an H", "isotope": "14N", "quadrupole_coupling_size_MHz": 3.22, "highest_NQR_line_MHz": 2.75}, "H1": {"Vzz_1e21_V_per_m2": 2.64, "asymmetry": 0.04, "isotope": "2H", "quadrupole_coupling_size_MHz": 0.183, "highest_NQR_line_MHz": 0.139}, "H2": {"Vzz_1e21_V_per_m2": 3.27, "asymmetry": 0.11, "isotope": "2H", "quadrupole_coupling_size_MHz": 0.226, "highest_NQR_line_MHz": 0.176}, "H3": {"Vzz_1e21_V_per_m2": 3.09, "asymmetry": 0.11, "isotope": "2H", "quadrupole_coupling_size_MHz": 0.213, "highest_NQR_line_MHz": 0.166}, "H4": {"Vzz_1e21_V_per_m2": 2.68, "asymmetry": 0.05, "isotope": "2H", "quadrupole_coupling_size_MHz": 0.185, "highest_NQR_line_MHz": 0.141}, "Zn": {"Vzz_1e21_V_per_m2": 2.04, "asymmetry": 0.29, "isotope": "67Zn", "quadrupole_coupling_size_MHz": 6.01, "highest_NQR_line_MHz": 1.77}, "C": {"Vzz_1e21_V_per_m2": 2.45, "asymmetry": 0.32}, "S": {"Vzz_1e21_V_per_m2": -3.08, "asymmetry": 0.6, "isotope": "33S", "quadrupole_coupling_size_MHz": 5.17, "highest_NQR_line_MHz": 2.74}}}, "ground_state": {"method": "r²SCAN+rVV10", "program": "dft", "energy_above_hull_meV_per_atom": 50, "magnetic_order": "none"}, "notes_on_the_results": {"notes": ["By Löwdin's projections, N's p orbital along the axis of Vzz holds 1.72 electrons, and the two across it 1.28 each on average. These counts move charge from anions to cations, so they compare only between sites with like neighbours, and to about 0.03 electron. In our tests such counts followed large changes of a gradient, but not always those of about 10%."]}, "run_times": {"this_property": ["r²SCAN+rVV10 single point with electric field gradients (64 atoms, 60 k-points): 22 s on 16 vCPUs (AMD EPYC).", "r²SCAN+rVV10 single point (64 atoms, 60 k-points): 31 s on 16 vCPUs (AMD EPYC).", "Together these used 14 vCPU-minutes."]}}